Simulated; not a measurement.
{"formula": "Ba4MnTaO8", "space_group": "Cmmm", "property": "band gap and magnetic moments under pressure", "method": {"name": "r²SCAN+U (U = 1.7 eV on Mn), from cells of slightly less and more volume with the shape and atoms relaxed, at 0 K", "program": "dft", "known_error": "In our tests of r²SCAN on nine mostly stiff crystals without moments, the gap's dE/d ln V was on average 1.0 eV from the measured one and its dE/dP 7 meV per GPa, though a soft crystal's error per GPa can be many times that, and those tests say nothing of a magnet's slopes."}, "notes": ["The slopes leave out spin–orbit coupling, which can change them.", "The remaining notes are on the crystal's structure and ground state.", "In our tests on oxides, the gap in r²SCAN with a U missed measured ones by 0.5 eV on average, and was about as often too wide as too narrow.", "r²SCAN+U can choose the wrong magnetic order, or give one to a crystal that really has none."], "caution": "Some of these results are doubtful; see the notes after them.", "values": {"gap_slope_with_pressure_meV_per_GPa": -9.3, "gap_slope_with_log_volume_eV": 1.01, "least_direct_gap_slope_with_log_volume_eV": 1.03, "log_moment_slope_with_log_volume": 0.14, "hydrostatic_bulk_modulus_GPa": 108}, "structure": {"cell": {"a": 5.821, "b": 13.144, "c": 5.808}, "sites": [["Ba", "4i", 0, 0.3541, 0], ["Ba", "4j", 0, 0.1431, 0.5], ["Mn", "2a", 0, 0, 0], ["Ta", "2c", 0.5, 0, 0.5], ["O", "4i", 0, 0.1477, 0], ["O", "4j", 0, 0.3464, 0.5], ["O", "8o", 0.2592, 0, 0.2582]], "relaxed_in": "r²SCAN+U (U = 1.7 eV on Mn)", "starting_structure": "a calculated one, made by putting other elements into a structure from the Materials Project or the Crystallography Open Database and relaxing it with the learned potential PET-OMat"}, "ground_state": {"method": "r²SCAN+U", "program": "dft", "energy_above_hull_meV_per_atom": 0, "band_gap_eV": 1.24, "band_gap_with_spin_orbit_eV": 1.24, "magnetic_order": "antiferromagnetic"}, "notes_on_the_results": {"notes": ["With 2% less and more volume (steps of 0.02 in ln V), and the shape and atoms relaxed, in the same magnetic order, the pressure changes by +2.29 and −2.05 GPa, which is a bulk modulus of 108 GPa. Each 1% of volume changes a by 0.33%, b by 0.34% and c by 0.34%.", "The r²SCAN+U gap changes by −20 meV when squeezed and by +21 meV when stretched, so dE/d ln V is 1.01 eV and dE/dP is −9.3 meV per GPa.", "The least direct gap changes by −20 meV when squeezed and by +22 meV when stretched, so its dE/d ln V is 1.03 eV and its dE/dP is −9.5 meV per GPa.", "The integral of the spin density's size, which is 0.31 μB per atom, changes by −0.29% when squeezed and by +0.28% when stretched, so d ln m/d ln V is 0.14.", "In this method a strain lowers the structure's energy, so it is mechanically unstable, and these results are for it with its symmetry kept."]}, "run_times": {"this_property": ["r²SCAN+U relaxation in a fixed cell, 7 runs (28 atoms, 100 k-points, spin-polarised): from 41 s (1 step) to 2.5 min (4 steps) on 16 vCPUs (AMD EPYC), summing to 9.3 min.", "r²SCAN+U single point with band energies, 3 runs (28 atoms, 100 k-points, bands at 34 k-points, spin-polarised): 39 to 44 s each on 16 vCPUs (AMD EPYC), summing to 2.1 min.", "Together these used 3.0 vCPU-hours."]}}